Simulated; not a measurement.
{"formula": "Tl3LaNp2Se6", "space_group": "C2/m", "property": "band gap", "method": {"name": "HSE06, without phonons or spin–orbit coupling", "program": "dft", "known_error": "We have no test on such magnets, and in our tests on four magnetic dioxides of actinides HSE06 missed the measured gap by 0.3 eV on average."}, "notes": ["The least direct gap is taken within one spin.", "Spin–orbit coupling, which is left out, splits a partly filled f shell, and may change this gap markedly.", "Coordinates of k are in the reciprocal axes of the conventional cell.", "The remaining notes are on the crystal's structure and ground state.", "A partly filled 5f shell has several states in r²SCAN, and a calculation can end in one that is up to 0.1 eV per atom above the lowest, with another gap and another ranking of the magnetic orders.", "The ground state's moments on neptunium are the spins alone, without the orbital moments that spin–orbit coupling brings. The real moments on neptunium, and their order, may be quite different, or they may vanish.", "r²SCAN puts the filled 5f levels of neptunium too high and the empty ones too low, so the real gap may be much wider than r²SCAN's.", "r²SCAN+rVV10 can choose the wrong magnetic order, or give one to a crystal that really has none."], "caution": "The crystal's structure or ground state is in some doubt; see the notes after the results.", "structure": {"cell": {"a": 7.461, "b": 12.922, "c": 8.012, "beta": 108.08}, "sites": [["Tl", "2a", 0, 0, 0], ["Tl", "4g", 0, 0.3343, 0], ["La", "2d", 0, 0.5, 0.5], ["Np", "4h", 0, 0.1668, 0.5], ["Se", "4i", 0.2306, 0, 0.7104], ["Se", "8j", 0.2406, 0.3303, 0.7123]], "relaxed_in": "r²SCAN+rVV10", "starting_structure": "a calculated one from the Alexandria database"}, "values": {"band_gap_eV": 1.82, "gap_type": "indirect", "valence_top_at": "zone-boundary point k = (0, 0, 0.5)", "conduction_bottom_at": "zone-boundary point k = (0.5, 0.5, −0.5)", "least_direct_gap_eV": 2.31, "least_direct_gap_at": "zone-boundary point k = (0, 1, 0.5)", "band_gap_with_spin_orbit_eV": null}, "ground_state": {"method": "r²SCAN+rVV10", "program": "dft", "energy_above_hull_meV_per_atom": 0, "band_gap_eV": 1.1, "band_gap_with_spin_orbit_eV": 0.92, "magnetic_order": "ferromagnetic", "kind_of_order_is_decided_in_this_method": false}, "notes_on_the_results": {"notes": ["Both edges belong to the majority spin.", "HSE06 with spin–orbit coupling isn't set up here for magnets. The change that the coupling makes in r²SCAN+rVV10 would leave a gap of 1.64 eV, but what it does to this partly filled shell there needn't hold in HSE06.", "The remaining notes are on the crystal's structure and ground state.", "The magnetic order is undecided, since the lowest states are too close to rank with confidence.", "The gap depends on the order: in r²SCAN+rVV10 and on the same k-points, another state, with opposed spins and no net moment, has a gap that is 0.08 eV wider."]}, "run_times": {"this_property": ["HSE06 single point with band energies, 2 runs (12 atoms, 3×3×3 k-mesh, bands at 8 k-points, spin-polarised): 7.5 to 29 min each on 16 vCPUs.", "PBEsol+U single point, 2 runs (12 atoms, 8 k-points, spin-polarised): 14 s to 2.0 min each on 4 vCPUs (Intel Xeon).", "PBEsol+U search for the lowest filling of the orbitals (12 atoms, 8 k-points, spin-polarised, light settings): 58 s on 4 vCPUs (Intel Xeon).", "Together these used 10 vCPU-hours."]}}